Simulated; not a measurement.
{"formula": "K3Pu2ZrTe6", "space_group": "C2/m", "property": "altermagnetism and spin splitting", "method": {"name": "r²SCAN+rVV10", "program": "dft", "known_error": "Its classing of a given order agreed with a second analysis for all 137 antiferromagnets in our tests, so it is as sure as the calculated order and structure."}, "notes": ["The values leave out spin–orbit coupling.", "The remaining notes are on the crystal's structure and ground state.", "A partly filled 5f shell has several states in r²SCAN, and a calculation can end in one that is up to 0.1 eV per atom above the lowest, with another gap and another ranking of the magnetic orders.", "The moments on plutonium are the spins alone, without the orbital moment, which opposes the spin and is usually as large or larger. The real moments on plutonium, and their order, may be quite different, or they may vanish. With five 5f electrons plutonium's real moment is about 1 μB at most, and with six it is zero, so a larger spin here doesn't mean a larger real moment.", "r²SCAN+rVV10 can choose the wrong magnetic order, or give one to a crystal that really has none."], "caution": "The crystal's structure or ground state is in some doubt; see the notes after the results.", "values": {"is_altermagnet": false, "largest_spin_moment_within_a_sphere_μB": 5.11}, "structure": {"cell": {"a": 7.69, "b": 13.462, "c": 8.522, "beta": 107.93}, "sites": [["K", "2a", 0, 0, 0], ["K", "4g", 0, 0.327, 0], ["Pu", "4h", 0, 0.1641, 0.5], ["Zr", "2d", 0, 0.5, 0.5], ["Te", "4i", 0.2569, 0, 0.7149], ["Te", "8j", 0.227, 0.3424, 0.7106]], "relaxed_in": "r²SCAN+rVV10", "starting_structure": "a calculated one from the Alexandria database"}, "ground_state": {"method": "r²SCAN+rVV10", "program": "dft", "energy_above_hull_meV_per_atom": 3, "magnetic_order": "antiferromagnetic"}, "notes_on_the_results": {"notes": ["In the calculated order, spins are opposed in all of the Pu–Pu pairs at 4.42 Å and in half at 4.49 Å. The real crystal's pattern can be another.", "It isn't an altermagnet, since a translation takes one spin's atoms to the other's, which makes the two spins' bands the same at every k-point. None of the orders that were searched is one.", "The remaining notes are on the crystal's structure and ground state.", "In its magnetic order, a distortion strains the crystal by up to 1.1% and shifts atoms by up to 0.04 Å, which is averaged out in the structure that is given.", "The ground state's band edges weren't searched for again with spin–orbit coupling, so its gap with that may be too wide.", "Calculated moments can open a gap as narrow as this crystal's in one that is really a metal, as r²SCAN's do in TaSe₂, though a real gap may also be wider."]}}